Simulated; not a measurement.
{"formula": "AgZnAlF6", "space_group": "P-31c", "property": "point defect", "of": {"defect": "Zn on Al's site"}, "method": {"name": "r²SCAN supercell at one k-point, searched from several starting structures in PBEsol, corrected for its size, and set against HSE06's band edges", "program": "VASP 6.6.1, with our DFT code for the band edges and the permittivity, and pydefect 0.10.1 for the correction"}, "notes": ["Charges from +1 to −1 were calculated, in a supercell of 72 atoms whose images lie 10.2 Å apart. There, at one mean-value k-point, away from Γ, VASP relaxed nine defect structures with PBEsol, and then, with r²SCAN, the best at each charge that the defect held. A relaxation stops, often at its first step in the second functional, once it is predicted to gain under 4 meV more in the first or 8 meV in the second, and that gain is counted. One that runs out of steps may have up to 50 meV left. The size correction (after Kumagai and Oba) uses a static permittivity of 5.9 to 6.0 by axis.", "Only the nearest neighbours are listed, so longer bonds may be left out.", "The remaining notes are on the crystal's structure and ground state.", "r²SCAN puts Cu's and Ag's filled d levels too high, so such a compound's gap is typically 1 to 2 eV too narrow, and can close."], "caution": "Some of these results are doubtful; see the notes after them.", "structure": {"cell": {"a": 5.159, "c": 10.248}, "sites": [["Ag", "2b", 0, 0, 0], ["Zn", "2c", "1/3", "2/3", 0.25], ["Al", "2d", "2/3", "1/3", 0.25], ["F", "12i", 0.0313, 0.3894, 0.6501]], "relaxed_in": "r²SCAN", "starting_structure": "a calculated one from the Alexandria database"}, "values": {"stable_charges": null, "transition_levels": null, "formation_energy_with_fermi_level_at_valence_band_top_eV": null, "formation_energy_with_fermi_level_in_mid_gap_eV": null}, "ground_state": {"method": "r²SCAN", "program": "our DFT code", "energy_above_hull_meV_per_atom": 32, "magnetic_order": "none"}, "notes_on_the_results": {"notes": ["The band edges are HSE06's, by our DFT code, 4.6 eV apart. Aligned by the mean electrostatic potential, HSE06's valence-band top lies 1.14 eV below r²SCAN's, and its conduction-band bottom 0.56 eV above r²SCAN's, whose gap is 2.94 eV with the supercell's settings. Unless it is said below, a deep level stays put while those edges move, so its depth changes by that edge's shift.", "The defect's levels aren't settled, since at a charge of +1 a run didn't finish or didn't settle.", "The study goes on without counting those runs of the defect, so none of the numbers below is settled. As the Fermi level rises through the gap, the defect's charge goes from 0 to −1. (0/−1) lies 2.24 eV above the valence-band top and 2.40 eV below the conduction-band bottom: its hole traps itself on a single Ag (one with 6 F neighbours). That comes from the closed shell's own orbital, counted from the band edge, which avoids the self-interaction that spreads such a carrier. This level moves with that edge, so HSE06's shift is no part of its depth.", "At a charge of −1, it has 6 F at 2.02 Å, where Al had 6 F at 1.81 Å. At a charge of 0 the defect has the trapped hole. 84% of its orbital is on one Ag. The Ag's 6 bonds to F, of 2.33 to 2.51 Å, change by between −0.27 and +0.01 Å.", "Formation energy, not settled: −0.63 eV with the Fermi level in mid-gap (−0.55 eV at the valence-band top and −2.95 eV at the conduction-band bottom), under the conditions of growth that favour the defect most, with chemical potentials, counted from the elements at 0 K, of −4.68 eV for Zn and −10.84 eV for Al, in equilibrium with solid AlF₃ from the Materials Project, solid ZnF₂ from the Materials Project, solid Ag₂AlF₅ from Alexandria and solid AgF₂ from the Materials Project. Under the conditions that favour it least, it costs 0.79 eV more. Where the energy is below zero, the defect would form until it had moved the Fermi level. These energies put the crystal 32 meV per atom above its competing phases of other formulas, so it is taken as level with them, which narrows the chemical potentials' range or fixes them.", "At a charge of 0 the defect can capture an electron from the conduction-band bottom, which frees 2.40 eV. Its luminescence isn't settled, since its levels aren't, so these numbers are only for information. The atoms then move, by 4.3 amu^½ Å in mass-weighted distance, and give 1.53 eV to phonons, so the emission peaks at 0.87 eV. Of that relaxation, 0.46 eV is the correction for the cell's size, mostly for the ions' polarisation beyond it. The motion and its forces are only those within the cell. By the forces that set off that motion, the phonons' mean energy is 53 meV, and so the Huang–Rhys factor is 29. That makes the band 0.67 eV wide at half its height in the cold, and 0.76 eV at 300 K. The two states' parabolas cross 0.12 eV up, which is the classical barrier to capture without light. Any error in HSE06's gap passes into these energies.", "At a charge of +1 at least one starting structure didn't settle, or rearranged the whole cell, and is left out."], "on_the_method": {"known_error": "This sort of defect wasn't checked systematically, but donors' levels deeper than 0.1 eV were 0.4 eV from measured ones on average, and anion vacancies' 0.6 eV; formation energies were 0.5 eV off for Schottky and Frenkel pairs, nearly all in halides, and a like calculation of neutral oxygen vacancies was 0.8 eV off."}}, "run_times": {"this_property": ["Our DFT code, r²SCAN single point, 2 runs (18 atoms): 7 s (48 k-points) and 13 s (196 k-points) on 4 vCPUs (AMD EPYC).", "Our DFT code, HSE06 single point with band energies (18 atoms, 32 k-points, bands at 2 k-points): 34 s on 16 vCPUs (Intel Xeon).", "Our DFT code, r²SCAN single point with band energies (18 atoms, 108 k-points, bands at 4 k-points): 12 s on 4 vCPUs (AMD EPYC).", "Our DFT code, r²SCAN DFPT Γ-point phonons, permittivity and Born charges with their ground state (18 atoms, 48 k-points, further k-points of its own for the field's response): 45 s on 16 vCPUs (AMD EPYC).", "pydefect, finite-size charge corrections, 12 runs: 2 to 3 s each on 4 vCPUs (AMD EPYC), summing to 29 s.", "Its runs, timed or not, include those on the perfect crystal, and any on an element, but not those behind its hull of competing phases."]}}